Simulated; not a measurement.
{"formula": "K2MnCl6", "space_group": "Fm-3m", "property": "electronic permittivity and Born charges", "method": {"name": "HSE06 perturbation theory, with the ions held, on the structure from r²SCAN+U (U = 1.7 eV on Mn), in its magnetic order and averaged over that order's domains", "program": "dft", "known_error": "In our tests of HSE06 on 15 magnetic insulators, beside four in which it gave no value or didn't finish, the electronic permittivity was typically 6% from the measured one, and no crystal's mean error was much over 10%, except in two compounds of Eu, whose values were 20 and 51% too high."}, "notes": ["The indices and the reflectance, at normal incidence, hold well below the gap and above the vibrations, and the polarisability is by Clausius and Mossotti's relation.", "Tensors have x along a and y in the plane of a and b, and a Born tensor is that of the atom at its site's listed position, with a row for each direction of the field.", "The structure's stability wasn't tested in HSE06.", "The remaining notes are on the crystal's structure and ground state.", "In our tests on five chlorides and bromides, the gap in r²SCAN with a U was up to 1.5 eV too narrow.", "r²SCAN+U can choose the wrong magnetic order, or give one to a crystal that really has none."], "caution": "Some of these results are doubtful; see the notes after them.", "structure": {"cell": {"a": 9.711}, "sites": [["K", "8c", 0.25, 0.25, 0.25], ["Mn", "4a", 0, 0, 0], ["Cl", "24e", 0.2359, 0, 0]], "relaxed_in": "r²SCAN+U (U = 1.7 eV on Mn)", "starting_structure": "a measured one from the Crystallography Open Database"}, "values": {"electronic_permittivity": 3.35, "refractive_index": 1.83, "principal_refractive_indices": [1.83, 1.83, 1.83], "birefringence": 0.0, "reflectance_below_the_gap": 0.086, "electronic_polarisability_Å3_per_formula_unit": 24.0, "electronic_permittivity_tensor": [[3.35, 0, 0], [0, 3.35, 0], [0, 0, 3.35]], "born_charges_e": [{"site": "K", "mean": 1.24}, {"site": "Mn", "mean": 2.35}, {"site": "Cl", "mean": -0.8, "tensor": [[-1.62, 0, 0], [0, -0.4, 0], [0, 0, -0.4]]}]}, "ground_state": {"method": "r²SCAN+U", "program": "dft", "energy_above_hull_meV_per_atom": 0, "magnetic_order": "antiferromagnetic"}, "notes_on_the_results": {"notes": ["Where the gap without exact exchange is narrow or closed, as it is here, HSE06's electronic permittivity can be far off."]}, "run_times": {"this_property": ["HSE06 single point (18 atoms, 36 k-points, spin-polarised): 49 s on 16 vCPUs (Intel Xeon).", "HSE06 DFPT permittivity and Born charges with their ground state (18 atoms, 36 k-points, further k-points of its own for the field's response, spin-polarised): 9.2 min on 32 vCPUs (Intel Xeon).", "Together these used 5.1 vCPU-hours."]}}